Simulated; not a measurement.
{"material": "amorphous Al₆₀La₄₀ oxide", "family": "amorphous high-κ oxides", "design": {"base": "La", "second": "Al", "second_percent": 60, "third": null, "third_percent": 0, "fourth": null, "fourth_percent": 0, "nitrogen": 0}, "nominal_atomic_percent": {"Al": 24.0, "La": 16.0, "O": 60.0}, "method": "One cell of this glass, which learned potentials quenched from the melt and DFT then relaxed. One cell's values scatter about the glass's. Springs kept the hot anions from pairing. So fast a quench leaves more disorder than a real glass has, and the composition may really crystallise or unmix. VASP then calculated the cells in r²SCAN+rVV10 at one k-point, without spin. A cell counts as relaxed if no force is over 0.15 eV/Å. A learned potential proposes how the ions follow a strain or a field, and directions in which it slides are pinned. That can leave one cell's modulus a fifth too high. The moduli are Voigt's averages, an upper bound. Neighbours are counted within 1.32 times the cation's usual distance to its three nearest anions, and their means are over the cations. The mean bond length averages each kind of bond's median. The formation energy is from the elements' crystals and molecules, whose runs had their own cutoff and k-meshes, with no correction. The electrons' responses are plain r²SCAN's. The spectrum is of independent electrons on a finer mesh, with the empty bands raised by HSE06's shift. Tauc's line is fitted where α is 30,000 to 200,000 per cm, and no gap is given where it ends well below the cells' lowest transitions. The index is at 633 nm, from ε∞ in a finite field, with that spectrum's dispersion.", "check_against_measurements": {"summary": "Against measurements on dense films and bulk glasses of oxides and oxynitrides, this method's mean error, and its root-mean-square error in a change, were: density 1% low and 5% (45 cases); Young's modulus 18% low and 21% (29 cases); index 1% high and 3% (34 cases); dielectric constant κ 3% low and 37% (76 cases); Tauc gap 13% low and 23% (31 cases, and 1 with no value). Over amorphous materials of all sorts, they were 1% high and 2% for 50 bond lengths, and 1% high and 13% for 53 coordination numbers. No formation energy or thermal conductivity was compared.", "properties": {"density": {"bar": "met", "least_change_taken_as_resolved": "12%"}, "Young's modulus": {"bar": "missed, with an error in a change of 21% (23% among films), against a bar of 11% and 64% for predicting no change", "least_change_taken_as_resolved": "26%"}, "refractive index": {"bar": "missed, with an error in a change of 4.1% among films, against a bar of 3.5% and 19% for predicting no change", "least_change_taken_as_resolved": "7%"}, "dielectric constant κ": {"bar": "missed, with an error in a change of 37% (45% among films), against a bar of 15% and 90% for predicting no change", "least_change_taken_as_resolved": "57%"}, "Tauc gap": {"bar": "missed, with an error in a change of 23%, against a bar of 9% and 39% for predicting no change", "least_change_taken_as_resolved": "26%"}, "mean bond length": {"bar": "missed, with an error in a change of 2.7% among films, against a bar of 2% and 22% for predicting no change", "least_change_taken_as_resolved": "4%"}, "mean coordination number": {"bar": "missed, with an error in a change of 13% (15% among films), against a bar of 10% and 69% for predicting no change", "least_change_taken_as_resolved": "17%"}}}, "atoms_in_the_cell": {"Al": 24, "La": 16, "O": 60}, "density_g_per_cm3": 4.585, "youngs_modulus_gpa": 105.758, "mean_coordination": 5.375, "mean_bond_length_angstrom": 2.171, "formation_energy_ev_per_atom": -3.49, "static_dielectric_constant": 13.125, "refractive_index": 1.829, "tauc_gap_ev": 6.114, "bulk_modulus_gpa": 92.099, "shear_modulus_gpa": 40.408, "electronic_dielectric_constant": 3.276, "hse06_gap_between_levels_at_gamma_ev": 5.304, "failures": [], "structure_from_the_learned_potential": {"cubic_cell_side_angstrom": 11.149, "positions_angstrom": {"Al": [[9.353, 10.041, 10.479], [5.251, 10.108, 2.985], [4.296, 0.394, 8.297], [2.808, 10.944, 1.265], [4.766, 3.459, 5.57], [9.138, 3.128, 7.837], [8.921, 6.54, 3.223], [1.806, 2.745, 4.937], [0.103, 6.39, 1.067], [7.821, 3.491, 4.217], [7.347, 7.561, 9.788], [4.366, 5.438, 1.233], [7.538, 8.901, 1.455], [6.444, 2.293, 9.724], [8.51, 8.889, 7.679], [0.926, 11.113, 4.0], [10.194, 2.015, 10.473], [3.921, 0.516, 5.023], [9.929, 1.522, 5.054], [3.899, 3.476, 8.77], [2.315, 5.782, 10.288], [1.137, 10.909, 9.874], [0.861, 8.409, 10.915], [2.797, 4.993, 3.341]], "La": [[2.773, 5.814, 6.613], [10.265, 6.05, 8.84], [5.228, 2.383, 1.818], [6.71, 5.338, 7.834], [8.068, 4.44, 0.854], [5.121, 8.735, 6.775], [1.002, 2.128, 7.87], [1.07, 9.115, 6.852], [7.139, 0.891, 6.761], [10.752, 5.226, 5.226], [4.297, 8.505, 10.514], [9.199, 9.49, 4.606], [8.681, 0.883, 1.902], [5.808, 6.515, 3.875], [1.452, 2.724, 1.265], [2.437, 8.305, 3.568]], "O": [[0.414, 9.444, 4.51], [10.342, 0.432, 3.578], [1.755, 6.106, 4.301], [2.134, 10.001, 11.025], [5.646, 6.504, 6.147], [8.333, 0.627, 4.924], [9.188, 0.622, 10.416], [7.906, 5.853, 10.11], [10.569, 7.227, 10.816], [0.535, 6.562, 7.084], [3.292, 1.844, 8.499], [5.961, 4.933, 1.648], [1.57, 0.325, 2.374], [2.555, 10.657, 4.784], [10.24, 3.255, 9.211], [9.945, 9.378, 6.859], [7.789, 7.781, 2.783], [1.379, 11.037, 8.167], [10.053, 2.711, 0.911], [9.514, 3.165, 4.568], [8.257, 9.183, 9.423], [11.028, 9.679, 10.054], [1.917, 7.456, 9.782], [1.133, 7.8, 1.455], [5.8, 7.485, 8.86], [7.901, 5.221, 3.803], [7.058, 2.29, 0.207], [2.957, 8.013, 6.052], [3.432, 1.344, 0.764], [4.776, 0.21, 6.538], [4.95, 0.579, 3.612], [9.773, 7.187, 4.563], [5.248, 3.585, 9.83], [6.623, 8.149, 0.188], [3.487, 2.227, 5.213], [9.036, 9.675, 1.002], [3.961, 9.726, 1.803], [2.502, 4.56, 9.01], [5.85, 0.843, 8.963], [6.485, 3.155, 5.378], [7.436, 2.693, 2.725], [8.347, 7.179, 7.977], [9.747, 1.783, 6.908], [5.091, 8.811, 4.158], [3.915, 6.141, 10.897], [6.79, 10.314, 2.193], [0.724, 1.41, 10.346], [4.54, 4.039, 7.209], [1.138, 5.136, 0.322], [1.543, 3.613, 3.474], [9.147, 4.702, 7.125], [7.527, 2.847, 8.411], [0.704, 1.402, 5.24], [7.321, 9.647, 6.643], [4.1, 4.696, 4.541], [3.409, 4.051, 1.799], [3.762, 6.449, 2.569], [9.962, 5.768, 2.055], [4.006, 9.86, 8.675], [1.405, 3.822, 6.256]]}}, "structure_relaxed_by_dft": {"cubic_cell_side_angstrom": 11.152, "positions_angstrom": {"Al": [[9.36, 10.053, 10.474], [5.256, 10.118, 2.987], [4.298, 0.39, 8.287], [2.809, 10.947, 1.267], [4.767, 3.466, 5.58], [9.146, 3.123, 7.838], [8.909, 6.548, 3.218], [1.807, 2.748, 4.944], [0.095, 6.394, 1.065], [7.822, 3.497, 4.228], [7.357, 7.562, 9.79], [4.372, 5.443, 1.231], [7.546, 8.919, 1.452], [6.45, 2.279, 9.73], [8.513, 8.878, 7.681], [0.931, 11.121, 4.005], [10.205, 2.015, 10.47], [3.927, 0.523, 5.023], [9.934, 1.525, 5.055], [3.904, 3.473, 8.774], [2.316, 5.784, 10.289], [1.148, 10.909, 9.878], [0.862, 8.413, 10.916], [2.802, 4.997, 3.339]], "La": [[2.768, 5.814, 6.62], [10.265, 6.033, 8.853], [5.231, 2.389, 1.816], [6.717, 5.333, 7.841], [8.067, 4.433, 0.863], [5.123, 8.734, 6.767], [1.002, 2.123, 7.874], [1.073, 9.107, 6.87], [7.153, 0.884, 6.762], [10.739, 5.238, 5.224], [4.307, 8.508, 10.507], [9.21, 9.494, 4.609], [8.677, 0.896, 1.906], [5.8, 6.519, 3.881], [1.448, 2.726, 1.27], [2.425, 8.308, 3.571]], "O": [[0.422, 9.448, 4.518], [10.345, 0.424, 3.583], [1.752, 6.108, 4.295], [2.14, 10.001, 11.033], [5.644, 6.5, 6.151], [8.332, 0.638, 4.919], [9.191, 0.63, 10.388], [7.91, 5.849, 10.133], [10.571, 7.231, 10.814], [0.531, 6.563, 7.099], [3.297, 1.843, 8.49], [5.963, 4.938, 1.669], [1.57, 0.327, 2.375], [2.559, 10.664, 4.782], [10.257, 3.26, 9.208], [9.952, 9.369, 6.865], [7.782, 7.792, 2.783], [1.376, 11.041, 8.167], [10.05, 2.712, 0.905], [9.52, 3.169, 4.564], [8.267, 9.183, 9.425], [11.038, 9.685, 10.059], [1.916, 7.456, 9.783], [1.128, 7.805, 1.458], [5.802, 7.49, 8.863], [7.899, 5.228, 3.813], [7.048, 2.273, 0.222], [2.959, 8.006, 6.057], [3.427, 1.35, 0.766], [4.791, 0.212, 6.532], [4.942, 0.589, 3.601], [9.77, 7.194, 4.555], [5.259, 3.577, 9.832], [6.629, 8.166, 0.184], [3.488, 2.233, 5.226], [9.046, 9.693, 1.0], [3.971, 9.731, 1.801], [2.508, 4.559, 9.016], [5.853, 0.83, 8.966], [6.488, 3.161, 5.393], [7.43, 2.694, 2.736], [8.343, 7.173, 7.999], [9.749, 1.779, 6.901], [5.101, 8.817, 4.163], [3.914, 6.15, 10.901], [6.801, 10.326, 2.203], [0.729, 1.403, 10.355], [4.537, 4.046, 7.216], [1.128, 5.139, 0.312], [1.557, 3.612, 3.477], [9.144, 4.699, 7.125], [7.539, 2.833, 8.424], [0.705, 1.405, 5.236], [7.329, 9.637, 6.634], [4.101, 4.695, 4.542], [3.405, 4.061, 1.792], [3.763, 6.453, 2.57], [9.945, 5.779, 2.047], [3.99, 9.859, 8.662], [1.393, 3.826, 6.258]]}}, "run_times": ["melt and quench on the learned potential PET-MAD-S 1.6 (with VASP's single points, to correct its pressure), 6 runs (100 atoms): 3,745 to 7,754 s each on 4 vCPUs (AMD EPYC, Intel Xeon).", "r²SCAN+rVV10 relaxation in VASP, 6 runs (100 atoms): 420 to 1,288 s each on 16 vCPUs (AMD EPYC, Intel Xeon).", "r²SCAN response to a field in VASP, 4 runs (100 atoms): 1,609 to 2,269 s each on 16 vCPUs (AMD EPYC).", "r²SCAN+rVV10 force constants in VASP, 4 runs (100 atoms): 622 to 1,197 s each on 16 vCPUs (AMD EPYC, Intel Xeon).", "r²SCAN+rVV10 elastic constants in VASP, 6 runs (100 atoms): 1,214 to 2,433 s each on 16 vCPUs (AMD EPYC, Intel Xeon).", "HSE06 levels in VASP, 4 runs (100 atoms): 202 to 430 s each on 16 vCPUs (AMD EPYC, Intel Xeon).", "r²SCAN optical spectrum in VASP, 4 runs (100 atoms): 688 to 1,226 s each on 16 vCPUs (AMD EPYC)."]}